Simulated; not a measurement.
{"series": "Capture at the levels of C_O–F_O in Hf₀.₅Zr₀.₅O₂ in hafnia's polar orthorhombic form, with Hf and Zr in alternate (001) planes", "what_changes": "the charge", "about": "These values are gathered from the members' own records, and the series may have further members that aren't given here. A pair of members is compared in the methods that have both. The methods disagree on it if two put it in opposite orders, each by more than any stated margin, and it's otherwise too close to tell if one is within that margin. Signs are counted likewise. A percentage is null where the mean size is within the margin. Agreement between methods doesn't show that they're right.", "quantities": [{"quantity": "the level above the valence band, in eV", "methods_and_checks": ["DFT, in supercells of 120 to 224 sites, with the screened hybrid HSE06, r²SCAN with 1/ε∞ of exact exchange (DD-r²SCAN), the middle-range hybrid HISS and plain r²SCAN. Each has its own band edges and its own curves, along the line between the two charges' minima. A small v is a vacancy. HSE06's levels passed their lab check, missing 55 measured ones, mostly in Si, Ge and GaN, by 0.13 eV on average (10% of the gap), while HISS's and r²SCAN's failed it. HSE06's differences within a host missed by 0.14 eV, nearly their own mean size, its only three in oxides were about 0.4 eV too shallow, and no gate oxide or silicon nitride was checked."], "members": [{"member": "(+2/+1)", "note": "It lies on site 1 of O's 4 kinds (1 Hf and 2 Zr at a mean 2.11 Å in the crystal) and site 2 of O's 4 kinds (2 Hf and 1 Zr at a mean 2.11 Å in the crystal). +2 is never the stable charge.", "HSE06": 2.87, "DD-r²SCAN": 3.29, "HISS": 3.52, "r²SCAN": 2.1}, {"member": "(0/-1)", "note": "It lies on site 1 of O's 4 kinds (1 Hf and 2 Zr at a mean 2.11 Å in the crystal) and site 4 of O's 4 kinds (2 Hf and 2 Zr at a mean 2.19 Å in the crystal). 0 is never the stable charge. Its own record has further notes.", "HSE06": 2.81, "DD-r²SCAN": 3.26, "HISS": 3.52, "r²SCAN": 2.1}, {"member": "(-1/-2)", "note": "It lies on site 1 of O's 4 kinds (1 Hf and 2 Zr at a mean 2.11 Å in the crystal) and site 4 of O's 4 kinds (2 Hf and 2 Zr at a mean 2.19 Å in the crystal). Its own record has further notes. It's outside the gap in r²SCAN.", "HSE06": 5.52, "DD-r²SCAN": 5.93, "HISS": 6.2, "r²SCAN": 4.67}, {"member": "(-2/-3)", "note": "It lies on site 1 of O's 4 kinds (1 Hf and 2 Zr at a mean 2.11 Å in the crystal) and site 4 of O's 4 kinds (2 Hf and 2 Zr at a mean 2.19 Å in the crystal). Its own record has further notes. It's outside the gap in r²SCAN.", "HSE06": 5.58, "DD-r²SCAN": 6.05, "HISS": 6.46, "r²SCAN": 4.77}], "agreement": {"margin": 0.03, "all methods": {"on_each_member's_sign": {"agree": 4, "disagree": 0}, "on_each_pair's_order": {"agree": 5, "disagree": 0}}, "DD-r²SCAN against HSE06": {"on_each_member's_sign": {"agree": 4, "disagree": 0}, "on_each_pair's_order": {"agree": 5, "disagree": 0}, "mean_difference": 0.437, "mean_absolute_difference_as_percent_of_the_mean_size": 10.4, "mean_absolute_difference_in_changes_between_members_as_percent_of_their_mean_size": 1.9}, "HISS against HSE06": {"on_each_member's_sign": {"agree": 4, "disagree": 0}, "on_each_pair's_order": {"agree": 5, "disagree": 0}, "mean_difference": 0.73, "mean_absolute_difference_as_percent_of_the_mean_size": 17.4, "mean_absolute_difference_in_changes_between_members_as_percent_of_their_mean_size": 6.6}, "r²SCAN against HSE06": {"on_each_member's_sign": {"agree": 4, "disagree": 0}, "on_each_pair's_order": {"agree": 5, "disagree": 0}, "mean_difference": -0.785, "mean_absolute_difference_as_percent_of_the_mean_size": 18.7, "mean_absolute_difference_in_changes_between_members_as_percent_of_their_mean_size": 4.2}}}, {"quantity": "the mean of the two charges' relaxation energies, in eV", "methods_and_checks": ["DFT, in supercells of 120 to 224 sites, with the screened hybrid HSE06, r²SCAN with 1/ε∞ of exact exchange (DD-r²SCAN), the middle-range hybrid HISS and plain r²SCAN. Each has its own band edges and its own curves, along the line between the two charges' minima. A small v is a vacancy. These missed their lab check: 20 in HSE06, mostly in GaN, were too large by 0.17 eV on average (53% of their mean), as an offset and not a factor, though changes within a host were good to 28%."], "members": [{"member": "(+2/+1)", "note": "It lies on site 1 of O's 4 kinds (1 Hf and 2 Zr at a mean 2.11 Å in the crystal) and site 2 of O's 4 kinds (2 Hf and 1 Zr at a mean 2.11 Å in the crystal). +2 is never the stable charge.", "HSE06": 1.1, "DD-r²SCAN": 1.13, "r²SCAN": 1.05}, {"member": "(0/-1)", "note": "It lies on site 1 of O's 4 kinds (1 Hf and 2 Zr at a mean 2.11 Å in the crystal) and site 4 of O's 4 kinds (2 Hf and 2 Zr at a mean 2.19 Å in the crystal). 0 is never the stable charge. Its own record has further notes.", "DD-r²SCAN": 1.05, "HISS": 1.1, "r²SCAN": 0.95}, {"member": "(-1/-2)", "note": "It lies on site 1 of O's 4 kinds (1 Hf and 2 Zr at a mean 2.11 Å in the crystal) and site 4 of O's 4 kinds (2 Hf and 2 Zr at a mean 2.19 Å in the crystal). Its own record has further notes. HSE06's, DD-r²SCAN's, HISS's and r²SCAN's rest on an extended curve.", "HSE06": 0.92, "DD-r²SCAN": 0.98}, {"member": "(-2/-3)", "note": "It lies on site 1 of O's 4 kinds (1 Hf and 2 Zr at a mean 2.11 Å in the crystal) and site 4 of O's 4 kinds (2 Hf and 2 Zr at a mean 2.19 Å in the crystal). Its own record has further notes. HSE06's, DD-r²SCAN's, HISS's and r²SCAN's rest on an extended curve.", "HSE06": 0.86, "DD-r²SCAN": 0.94, "HISS": 1.35}]}, {"quantity": "the classical barrier to capturing an electron, in eV, where the level is in the gap and the curves give one under 2.5", "methods_and_checks": ["DFT, in supercells of 120 to 224 sites, with the screened hybrid HSE06, r²SCAN with 1/ε∞ of exact exchange (DD-r²SCAN), the middle-range hybrid HISS and plain r²SCAN. Each has its own band edges and its own curves, along the line between the two charges' minima. A small v is a vacancy. These missed their lab check: half of 16 in HSE06 were 0.12 to 2.3 eV where the measured activation energy is under 0.09, so a high one doesn't show that the real capture is slow."], "members": [{"member": "(+2/+1)", "note": "It lies on site 1 of O's 4 kinds (1 Hf and 2 Zr at a mean 2.11 Å in the crystal) and site 2 of O's 4 kinds (2 Hf and 1 Zr at a mean 2.11 Å in the crystal). +2 is never the stable charge."}, {"member": "(0/-1)", "note": "It lies on site 1 of O's 4 kinds (1 Hf and 2 Zr at a mean 2.11 Å in the crystal) and site 4 of O's 4 kinds (2 Hf and 2 Zr at a mean 2.19 Å in the crystal). 0 is never the stable charge. Its own record has further notes."}, {"member": "(-1/-2)", "note": "It lies on site 1 of O's 4 kinds (1 Hf and 2 Zr at a mean 2.11 Å in the crystal) and site 4 of O's 4 kinds (2 Hf and 2 Zr at a mean 2.19 Å in the crystal). Its own record has further notes. HSE06's and DD-r²SCAN's rest on an extended curve.", "DD-r²SCAN": 0.07}, {"member": "(-2/-3)", "note": "It lies on site 1 of O's 4 kinds (1 Hf and 2 Zr at a mean 2.11 Å in the crystal) and site 4 of O's 4 kinds (2 Hf and 2 Zr at a mean 2.19 Å in the crystal). Its own record has further notes."}]}, {"quantity": "the classical barrier to capturing a hole, in eV, where the level is in the gap and the curves give one under 2.5", "methods_and_checks": ["DFT, in supercells of 120 to 224 sites, with the screened hybrid HSE06, r²SCAN with 1/ε∞ of exact exchange (DD-r²SCAN), the middle-range hybrid HISS and plain r²SCAN. Each has its own band edges and its own curves, along the line between the two charges' minima. A small v is a vacancy. These missed their lab check: half of 16 in HSE06 were 0.12 to 2.3 eV where the measured activation energy is under 0.09, so a high one doesn't show that the real capture is slow."], "members": [{"member": "(+2/+1)", "note": "It lies on site 1 of O's 4 kinds (1 Hf and 2 Zr at a mean 2.11 Å in the crystal) and site 2 of O's 4 kinds (2 Hf and 1 Zr at a mean 2.11 Å in the crystal). +2 is never the stable charge. DD-r²SCAN's and r²SCAN's rest on an extended curve."}, {"member": "(0/-1)", "note": "It lies on site 1 of O's 4 kinds (1 Hf and 2 Zr at a mean 2.11 Å in the crystal) and site 4 of O's 4 kinds (2 Hf and 2 Zr at a mean 2.19 Å in the crystal). 0 is never the stable charge. Its own record has further notes. HSE06's, DD-r²SCAN's, HISS's and r²SCAN's rest on an extended curve."}, {"member": "(-1/-2)", "note": "It lies on site 1 of O's 4 kinds (1 Hf and 2 Zr at a mean 2.11 Å in the crystal) and site 4 of O's 4 kinds (2 Hf and 2 Zr at a mean 2.19 Å in the crystal). Its own record has further notes. HSE06's is over 2.5."}, {"member": "(-2/-3)", "note": "It lies on site 1 of O's 4 kinds (1 Hf and 2 Zr at a mean 2.11 Å in the crystal) and site 4 of O's 4 kinds (2 Hf and 2 Zr at a mean 2.19 Å in the crystal). Its own record has further notes. HSE06's is over 2.5."}]}]}